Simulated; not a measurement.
{"formula": "Tl2Cu2TiTe4", "space_group": "C222", "property": "relaxed structure and formation energy", "method": {"name": "r²SCAN+rVV10", "program": "our DFT code"}, "notes": ["A learned potential took the relaxation's first steps, and DFT finished it. No distortion of lower symmetry was looked for, except any that an order of spins or orbitals brings, so the crystal may be unstable against one.", "The values with spin–orbit coupling rest on a further run, with no atom moved. All the others leave it out. In our tests on six compounds, our DFT code and VASP differed by 0.01 eV per atom on average in the coupling's effect on the formation energy.", "The hull is built from a list of measured and predicted phases of these elements, in the same method. Most of those were relaxed by a learned potential and then loosely by DFT, which in a few left the potential's cell as it was.", "In our tests the cohesive energies of 22 transition metals missed by 0.4 eV per atom on average, and a compound carries its elements' errors in proportion.", "Without spin–orbit coupling, which lowers free atoms of Tl, Pb, Bi and Po, the cohesive energy is too high.", "A label such as Cu1 counts that element's sites, in the structure's order.", "The formation energy is relative to hcp Tl, fcc Cu, ω-Ti (lower in r²SCAN+rVV10 than its usual form) and trigonal Te.", "Our list of phases has no other structure of this formula, so none was compared.", "r²SCAN+rVV10 puts Cu's and Ag's filled d levels too high, so such a compound's gap is typically 0.6 to 1.1 eV too narrow, and can close.", "With spin–orbit coupling a gap in r²SCAN+rVV10 is usually too narrow, so it needn't be nearer the real one than the gap without."], "structure": {"cell": {"a": 5.956, "b": 14.275, "c": 5.955}, "sites": [["Tl", "4k", 0.25, 0.25, 0.2319], ["Cu", "2a", 0, 0, 0], ["Cu", "2c", 0.5, 0, 0.5], ["Ti", "2b", 0, 0.5, 0], ["Te", "8l", 0.2476, 0.1064, 0.747]], "relaxed_in": "r²SCAN+rVV10", "before_relaxation": {"source": "a guess, made by putting other elements into another crystal's structure, and relaxing or resizing it with learned potentials", "space_group": "C222", "cell": {"a": 6.009, "b": 14.522, "c": 6.006}, "sites": [["Tl", "4k", 0.25, 0.25, 0.2287], ["Cu", "2a", 0, 0, 0], ["Cu", "2c", 0.5, 0, 0.5], ["Ti", "2b", 0, 0.5, 0], ["Te", "8l", 0.2485, 0.1048, 0.7479]]}}, "values": {"formation_energy_eV_per_atom": -0.448, "energy_above_hull_meV_per_atom": 0, "cohesive_energy_eV_per_atom": 3.55, "band_gap_eV": 0.81, "gap_is_direct": false, "least_direct_gap_eV": 1.07, "density_g_per_cm3": 7.18, "volume_Å3_per_atom": 28.13, "magnetic_order": "none", "formation_energy_with_spin_orbit_eV_per_atom": -0.412, "band_gap_with_spin_orbit_eV": 0.57, "least_direct_gap_with_spin_orbit_eV": 0.91, "dimensions_of_bonding": 3, "is_polar": false, "nearest_neighbours_Å": {"Cu–Te": 2.59, "Ti–Te": 2.61, "Tl–Te": 3.54}, "neighbours": {"Tl": "8 Te at 3.54 to 3.69 Å [TlTe₈ cube]", "Cu1": "4 Te at 2.60 Å and 2 Ti at 2.98 Å [CuTe₄ tetrahedron]", "Cu2": "4 Te at 2.59 Å and 2 Ti at 2.98 Å [CuTe₄ tetrahedron]", "Ti": "4 Te at 2.61 Å and 4 Cu at 2.98 Å [TiTe₄ tetrahedron]", "Te": "2 Cu at 2.59 and 2.60 Å, 1 Ti at 2.61 Å and 4 Tl at 3.54 to 3.69 Å"}, "lowest_mixture_of_other_formulas": [{"formula": "Cu2TiTe3", "space_group": "C2/m", "share_of_atoms": 0.667, "formation_energy_eV_per_atom": -0.485, "structure_is_from": "the Materials Project"}, {"formula": "Tl2Te", "space_group": "C2/c", "share_of_atoms": 0.333, "formation_energy_eV_per_atom": -0.342, "structure_is_from": "the Materials Project"}], "energy_above_that_mixture_meV_per_atom": -11}, "notes_on_the_results": {"notes": ["Through its 8 Te, Tl shares faces with 4 Tl, edges with 4 Tl, 4 Cu and 2 Ti, and corners with 8 Cu and 4 Ti. Through its 4 Te, each Cu shares edges with 4 Tl and 2 Ti, and corners with 8 Tl and 4 Cu (Cu–Te–Cu 108°). Through its 4 Te, Ti shares edges with 4 Tl and 4 Cu, and corners with 8 Tl.", "The relaxed crystal is itself among the listed phases, one built by analogy with a form of Cs₂Cu₂TiTe₄.", "No moments survive from a start with parallel spins.", "The band gap is indirect, from the zone-boundary point k = (0, 0, 0.5) to a point near k = (0, 1, 0.29). The least direct gap lies at the zone-boundary point k = (0, 0, 0.5). Here k is in the reciprocal axes of the conventional cell."], "on_the_method": {"known_error": "On compounds with a large volume per atom in our tests, it missed measured formation enthalpies by 0.06 eV per atom and volumes by 1.7% on average. Its competing phases and elements may have used any of our builds. Put on one zero, their energies agreed within 0.13 meV per atom in nine of ten, but about one magnetic run in fifty ended in another state."}}, "run_times": {"relaxation_and_ground_state": ["The learned potential PET-MAD, first guess at the structure, which DFT may not use (9 atoms): 14 s on 4 vCPUs (AMD EPYC).", "Our DFT code, r²SCAN+rVV10 single point, 3 runs (9 atoms): from 8 s (75 k-points) to 21 s (36 k-points, spin-polarised) on 4 vCPUs, summing to 43 s.", "Our DFT code, r²SCAN+rVV10 relaxation, 2 runs (9 atoms): 10 s (160 k-points, 2 steps) and 24 s (72 k-points, 6 steps) on 16 vCPUs (Intel Xeon).", "Our DFT code, r²SCAN+rVV10 single point with band energies (9 atoms, 120 k-points, bands at 106 k-points): 20 s on 16 vCPUs (Intel Xeon).", "Our DFT code, r²SCAN+rVV10 single point with band energies (9 atoms, 120 k-points, bands at 28 k-points): 18 s on 4 vCPUs (AMD EPYC).", "Our DFT code, r²SCAN+rVV10+SOC single point with band energies, 2 runs (9 atoms, 75 k-points): 17 s (bands at 11 k-points) and 23 s (with a search for the band edges over many further k-points) on 16 vCPUs (Intel Xeon).", "Together these used 30 vCPU-minutes."]}}